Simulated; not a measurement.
{"property": "binding of a point defect to a dislocation", "host": "Si", "host_structure": "diamond-cubic", "dislocation": "Frank partial of vacancy type", "burgers_vector": "1/3⟨111⟩, 3.14 Å long", "line": "⟨110⟩", "fault_plane": "{111}", "form": "5/7 ring, with every atom fourfold (rings as seen along the line), which in r²SCAN lies 0.07 eV/Å above the lowest form found", "defect": "interstitial Zn", "series": ["Interstitials at the Frank partial of vacancy type in Si, by defect", "Interstitial Zn at the dislocations of Si, by dislocation", "Interstitial Zn at the Frank partial of vacancy type in diamond-cubic elements, by host"], "definition": "The defect's energy in the perfect crystal less that at its best place found at the core, each over the same cell without it, so that a positive value means attraction. The defect is defined by the atoms added and removed, and may take any shape. The main value has the Fermi level at the middle of each method's own gap, and on each side the charge that HSE06 makes stable there, among those found. The cores' own bands keep their filling.", "cell": "A periodic cell of 616 atoms, 15.4 Å long along the line, has two straight dislocations of opposite sign, joined by a ribbon of intrinsic stacking fault. Each lies 16 Å from the nearest other, and the cell was strained to cancel its mean stress, except along the line. One dislocation takes the defect.", "method": "Plane-wave PAW DFT in our DFT code, at 0 K, with no vibrations or spin–orbit coupling. Every run has a cutoff of 330 eV (the middle of its fade, and below the program's default for many elements) and Gaussian smearing of 0.01 eV. r²SCAN relaxed the structures, at its own lattice. The values in HSE06 and a dielectric-dependent r²SCAN hybrid (8.5% exact exchange, which is 1/ε∞ in r²SCAN) are single points on those. Each supercell's energy follows our DFT code's search for lower electronic states, magnetic ones included. The reference is a perfect supercell of 576 atoms with the same length along the line. Forces are under 0.02 eV/Å, at the k-point (¼, ¼, ¼). Charged cells have Kumagai and Oba's correction, with r²SCAN's static permittivity (a mean of 11.7), and the two cells are aligned by the potential at the atoms farthest from the cores. A charge counts only where our own test finds its carriers bound to the defect, and not spread through the cell or along a core. A carrier that only a hybrid's own relaxation would trap is missed.", "search": "At the core the learned potential PET-MAD made 96 relaxations, from unlike hollows and other places and from random leaps. At each charge of the main search another learned potential relaxed 76 starts. In 160 more in all, the interstitial had changed places with a near atom. DFT relaxed 19 structures: the lowest of those, and at other charges its own lowest. The perfect crystal was searched likewise, with 6 in DFT.", "known_errors": "This kind of calculation missed its small check against measurements. In Si, r²SCAN binds neutral O 44% and neutral B 90% more strongly than measured, and neutral Au 53% more weakly, though measurements average over sites. A weaker check of sites, mostly against images of nitride alloys, passed with 9 of 10: in eight cases in GaN, AlN and diamond (four from one experiment) r²SCAN puts the solute on the observed side of the core, as its size alone would, and in GaN it picks the dislocation that gathers more Al, but not the one that gathers more Mg. Binding energies in other hosts, and the charge levels, are unchecked. In 15 repeats, a cell with 1.8 times the atoms changed r²SCAN's binding by 0.025 eV (3%) on average, and by up to 0.08 eV (20%) for a charged dopant in GaAs. In 5, a longer line changed it by 0.016 eV (1%) on average. In 29 random cases, two searches from different seeds, one twice as wide and neither with exchanges of atoms, gave main values within 0.05 eV in 25. For a vacancy and an interstitial in SiC they differed by 0.6 and 0.7 eV (19 and 66%). In 6 cases the energy at some charge differed by over 0.1 eV, so the other charges and the levels are less sure. On 67 bindings in 14 semiconductors, r²SCAN in VASP differed by 0.024 eV (2%) on average, and at most by 0.18 eV (43%), for Cu in InP. That leaves out five in which VASP ended in another spin state, and those in which it gave no value. In 58 tests of r²SCAN, PBEsol and RPBE on small cells, these settings gave forces within 0.5% of those at 600 eV with the default cores.", "charge": {"at_the_core": 0, "in_the_perfect_crystal": 1}, "binding_energy_eV": {"r²SCAN": 1.43, "HSE06": 1.42, "dielectric-dependent r²SCAN hybrid": 1.46}, "agreement": "All find attraction. They span 0.04 eV, or 3% of their mean size.", "by_charge": {"+2": {"r²SCAN at the core": "9 Si at 2.47–3.08 Å, 0.0 μB, and metastable, as freeing carriers to a band gains 0.40 eV", "r²SCAN in the perfect crystal": "10 Si at 2.46–2.77 Å, 0.0 μB"}, "+1": {"r²SCAN at the core": "4 Si at 2.39–2.63 Å, 1.0 μB", "r²SCAN in the perfect crystal": "10 Si at 2.46–2.76 Å, 1.0 μB", "binding_eV": {"r²SCAN": 1.19, "HSE06": 1.18}}, "0": {"r²SCAN at the core": "4 Si at 2.35–2.64 Å, 0.0 μB", "r²SCAN in the perfect crystal": "10 Si at 2.45–2.76 Å, 0.0 μB", "binding_eV": {"r²SCAN": 1.44, "HSE06": 1.59}}, "−2": {"r²SCAN at the core": "leaves electrons in a band", "r²SCAN in the perfect crystal": "not calculated"}}, "charge_levels": {"about": "Transitions between the charges that count, in eV above the perfect crystal's valence edge, so with no shallow, hydrogen-like ones. HSE06 has only the charges that r²SCAN makes stable in or near its gap, at the core or in the crystal. The core's are given only within the window in which the clean core stays neutral, as judged by the clean array's bands and by opening a bond to trap two carriers.", "r²SCAN": {"crystal's_gap": 0.77, "in_the_perfect_crystal": {"+2/+1": 0.03, "+1/0": 0.4}, "window": [0.15, 0.54], "at_the_core": "none found", "binding_eV_with_the_Fermi_level_at_the_window's_ends": [1.19, 1.44]}, "HSE06": {"crystal's_gap": 1.15, "in_the_perfect_crystal": {"+2/+1": 0.34, "+1/0": 0.74}, "window": [0.17, 0.92], "at_the_core": {"+1/0": 0.33}, "binding_eV_with_the_Fermi_level_at_the_window's_ends": [1.01, 1.59]}}, "by_place": {"about": "r²SCAN's binding at each unlike place that it relaxed, with the charge +2 there and in the perfect crystal. It leaves out 3 where the defect didn't hold that charge or the other dislocation changed, which may be lower.", "columns": ["x from the core's middle (Å)", "y", "the clean site's volume (% over the crystal's)", "nearest atoms", "binding (eV)"], "rows": [[0.4, -2.4, 2.2, "9 Si at 2.47–3.08 Å", 0.76], [-0.3, -2.1, 1.3, "9 Si at 2.47–2.98 Å", 0.75], [1.8, 1.4, 5.0, "6 Si at 2.43–2.74 Å", 0.67]]}, "structures_in_r²SCAN": {"about": "Of the main states. Atoms are given in Å from the guest, with z along the line, and at the core y normal to {111}. The crystal's nearest neighbours are 2.36 Å apart. An interstitial's clean site is the six nearest atoms of the clean cell. A Löwdin charge depends on its basis, and suits only a comparison of the two places.", "clean_core": {"period_ang": 3.85, "in_7.70_ang_of_line": {"rings_of_3_4_5_or_7_atoms": {"5": 4, "7": 6}, "atoms_without_their_four_usual_neighbours": {}}, "shortest_and_longest_bonds_ang": {"Si–Si": [2.26, 2.56]}, "least_and_greatest_bond_angle_deg": [85, 134]}, "at_the_core": {"ang_from_the_core's_middle": 2.2, "side": "away from the extra half-plane (stretched)", "clean_site's_Voronoi_volume_percent_over_the_crystal's": 3.7, "electron's_potential_energy_at_the_clean_site_over_the_far_atoms'_eV": -0.26, "nearest_atoms": "4 Si at 2.35–2.64 Å", "host_atoms_that_moved_over_0.3_bonds": 2, "Lowdin_charge_e": 1.18, "moment_added_to_the_cell_muB": 0.0, "atoms": ["Zn 0.00 0.00 0.00", "Si -0.22 -2.32 0.30", "Si 1.12 0.74 1.95", "Si -1.76 1.35 -1.37", "Si 0.70 1.62 -1.96", "Si -0.39 2.51 1.92", "Si 1.02 -2.86 -1.65", "Si 3.02 0.66 -1.70", "Si -2.22 2.74 0.44", "Si -3.39 -0.43 -1.40", "Si 1.06 -2.89 2.20", "Si -1.69 1.07 3.23", "Si 3.16 -1.79 -1.65", "Si 0.02 0.47 -3.98", "Si 0.22 0.06 4.01", "Si 3.40 0.60 2.12", "Si -0.08 -2.03 -3.59", "Si -2.24 -3.48 0.43", "Si -3.40 -0.44 2.50"]}, "in_the_perfect_crystal": {"nearest_atoms": "10 Si at 2.46–2.76 Å", "host_atoms_that_moved_over_0.3_bonds": 0, "Lowdin_charge_e": 1.24, "moment_added_to_the_cell_muB": 1.0, "guest's_Hirshfeld_moment_muB": 0.15, "charge_correction_eV": 0.07, "atoms": ["Zn 0.00 0.00 0.00", "Si 1.16 -0.82 -2.01", "Si 1.16 -0.82 2.01", "Si -2.32 -0.82 0.00", "Si 0.00 2.46 0.00", "Si -1.13 -1.59 -1.95", "Si 1.13 1.60 -1.95", "Si 2.25 -1.59 0.00", "Si -1.13 -1.59 1.95", "Si 1.13 1.60 1.95", "Si -2.26 1.60 0.00"]}}, "run_times": ["r²SCAN relaxation of the host alone in the dipole's cell, with a search for lower electronic states, in our DFT code (616 atoms): 462 s on 32 vCPUs (AMD EPYC).", "a search of a defect's sites and shapes, with the learned potential PET-MAD, 2 runs (576 to 616 atoms): 357 to 623 s each on 16 vCPUs (AMD EPYC).", "r²SCAN relaxation of the defect in the dipole's cell, with a search for lower electronic states, in our DFT code, 19 runs (617 atoms): 30 to 197 s each on one H100.", "relaxations with a learned potential, and not DFT, 14 runs (577 to 617 atoms): 4 to 21 s each on one shared H100.", "r²SCAN relaxation of the host after the guest has left, in the dipole's cell, with a search for lower electronic states, in our DFT code, 2 runs (616 atoms): 29 to 30 s each on one H100.", "HSE06 single point of the defect in the dipole's cell, with a search for lower electronic states, in our DFT code, 2 runs (617 atoms): 54 to 59 s each on one H100.", "HSE06 single point of the host alone in the dipole's cell, with a search for lower electronic states, in our DFT code (616 atoms): 51 s on one H200.", "r²SCAN relaxation of carriers that the clean core traps, in the dipole's cell, with a search for lower electronic states, in our DFT code, 2 runs (616 atoms): 401 to 707 s each on 32 vCPUs (AMD EPYC).", "dielectric-dependent r²SCAN hybrid single point of the defect in the dipole's cell, with a search for lower electronic states, in our DFT code (617 atoms): 69 s on one H100.", "dielectric-dependent r²SCAN hybrid single point of the host alone in the dipole's cell, with a search for lower electronic states, in our DFT code (616 atoms): 67 s on one H200.", "r²SCAN relaxation of the host alone in the perfect supercell, with a search for lower electronic states, in our DFT code (576 atoms): 321 s on 32 vCPUs (AMD EPYC).", "r²SCAN relaxation of the defect in the perfect supercell, with a search for lower electronic states, in our DFT code, 6 runs (577 atoms): 332 to 1,113 s each on 32 vCPUs (AMD EPYC, Intel Xeon).", "HSE06 single point of the defect in the perfect supercell, with a search for lower electronic states, in our DFT code, 3 runs (577 atoms): 46 to 49 s each on one H100.", "HSE06 single point of the host alone in the perfect supercell, with a search for lower electronic states, in our DFT code (576 atoms): 47 s on one H100.", "dielectric-dependent r²SCAN hybrid single point of the defect in the perfect supercell, with a search for lower electronic states, in our DFT code (577 atoms): 61 s on one H100.", "dielectric-dependent r²SCAN hybrid single point of the host alone in the perfect supercell, with a search for lower electronic states, in our DFT code (576 atoms): 56 s on one H200."]}